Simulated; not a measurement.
{"formula": "Sc3AsO7", "space_group": "C222_1", "property": "electronic permittivity and Born charges", "method": {"name": "HSE06 perturbation theory, with the ions held, on the structure from r²SCAN", "program": "dft", "known_error": "In our tests of HSE06 on 19 crystals without moments, the electronic permittivity was typically 2% from the measured one, and at worst 35% too low."}, "notes": ["The indices and the reflectance, at normal incidence, hold well below the gap and above the vibrations, and the polarisability is by Clausius and Mossotti's relation. A single permittivity is a mean over directions, and the single index and the reflectance follow from the mean electronic permittivity. The principal indices are listed lowest first, and the birefringence is their spread.", "Tensors have x along a and y in the plane of a and b, and a Born tensor is that of the atom at its site's listed position, with a row for each direction of the field. An element's sites are numbered in the structure's order.", "The structure's stability wasn't tested in HSE06.", "The remaining notes are on the crystal's structure and ground state.", "The gap in r²SCAN is typically 20 to 30% too narrow, by our tests."], "structure": {"cell": {"a": 6.989, "b": 9.729, "c": 6.885}, "sites": [["Sc", "4a", 0.0318, 0, 0], ["Sc", "8c", 0.2326, 0.268, 0.7546], ["As", "4a", 0.5018, 0, 0], ["O", "4b", 0, 0.1285, 0.25], ["O", "4b", 0, 0.5646, 0.25], ["O", "4b", 0, 0.8576, 0.25], ["O", "8c", 0.1806, 0.3718, 0.0362], ["O", "8c", 0.1964, 0.3775, 0.4708]], "relaxed_in": "r²SCAN", "starting_structure": "a calculated one from the Alexandria database"}, "values": {"electronic_permittivity": 4.12, "refractive_index": 2.03, "principal_refractive_indices": [2.027, 2.029, 2.035], "birefringence": 0.008, "reflectance_below_the_gap": 0.116, "electronic_polarisability_Å3_per_formula_unit": 14.3, "electronic_permittivity_tensor": [[4.11, 0, 0], [0, 4.14, 0], [0, 0, 4.12]], "born_charges_e": [{"site": "Sc1", "mean": 3.82, "tensor": [[3.49, 0, 0], [0, 3.74, -0.14], [0, 0.03, 4.24]]}, {"site": "Sc2", "mean": 3.82, "tensor": [[3.79, 0.2, -0.19], [0.29, 3.95, -0.02], [-0.07, 0.02, 3.72]]}, {"site": "As", "mean": 4.94, "tensor": [[5.08, 0, 0], [0, 4.88, 0.36], [0, 0.7, 4.87]]}, {"site": "O1", "mean": -2.58, "tensor": [[-2.78, 0, 0.15], [0, -2.39, 0], [0.18, 0, -2.57]]}, {"site": "O2", "mean": -2.27, "tensor": [[-1.71, 0, -0.05], [0, -2.06, 0], [0, 0, -3.04]]}, {"site": "O3", "mean": -2.58, "tensor": [[-2.77, 0, 0.16], [0, -2.69, 0], [0.16, 0, -2.29]]}, {"site": "O4", "mean": -2.23, "tensor": [[-2.12, 0.58, -0.16], [0.52, -2.35, 0.14], [-0.18, 0.22, -2.24]]}, {"site": "O5", "mean": -2.25, "tensor": [[-2.33, 0.31, 0.12], [0.28, -2.35, -0.14], [0.18, -0.23, -2.09]]}]}, "ground_state": {"method": "r²SCAN", "program": "dft", "energy_above_hull_meV_per_atom": 18, "magnetic_order": "none"}, "run_times": {"this_property": ["HSE06 single point (22 atoms, 16 k-points): 16 s on 16 vCPUs (AMD EPYC).", "HSE06 DFPT permittivity and Born charges with their ground state (22 atoms, 16 k-points, further k-points of its own for the field's response): 83 s on 16 vCPUs (AMD EPYC).", "Together these used 26 vCPU-minutes."]}}